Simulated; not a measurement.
{"formula": "Zr10Al6O", "space_group": "P-31m", "property": "surface energy and work function", "of": {"face": "(0 0 0 1)", "termination": "half a plane of Zr2O, with Zr3Al3 at 1.39 Å beneath it as cut"}, "method": {"name": "r²SCAN on a slab", "program": "dft", "known_error": "In our r²SCAN tests on four faces of Fe and Ni, work functions were 0.25 to 1.0 eV too low, and Fe's mean surface energy matched measurement; other magnets' are untested."}, "notes": ["The slab was started in the crystal's magnetic order, and no other was tried at the face.", "The surface stress is rough: in our test on one face of a metal, it went from 0.8 to 1.9 N/m with the mesh and the thickness.", "The cut leaves half of one plane on each side, and a face that ends in a whole plane can have very different values.", "The cut breaks 23.7 Zr–Zr (2.79 to 3.53 Å), 20.3 Zr–Al (2.90 to 3.11 Å), 5.1 Al–Al (3.29 Å) and 5.1 Zr–O (2.36 Å) bonds per nm², for the two new faces together.", "The slab is bare and stoichiometric. A learned potential (PET-OMat) chose its cut and starting positions, from which r²SCAN relaxed it. A reconstruction may have been missed, and no other thickness was tried."], "caution": "The crystal's structure or ground state is in some doubt; see the notes after the results.", "values": {"surface_energy_J_per_m2": 1.66, "work_function_eV": 3.52, "tensile_surface_stress_averaged_over_directions_N_per_m": 1.3, "outer_atoms_move_out_from_slab_middle_A": {"Zr": 0.02, "O": -0.72}}, "structure": {"cell": {"a": 8.261, "c": 5.577}, "sites": [["Zr", "2c", "1/3", "2/3", 0], ["Zr", "2d", "1/3", "2/3", 0.5], ["Zr", "6k", 0.2329, 0, 0.2461], ["Al", "6k", 0.3987, 0, 0.746], ["O", "1a", 0, 0, 0]], "relaxed_in": "r²SCAN", "starting_structure": "a calculated one from the Materials Project", "slab": {"atoms": 68, "thickness_A": 11.2, "surface_cell": {"a": 8.26, "b": 14.31, "gamma": 90.0}}}, "ground_state": {"method": "r²SCAN", "program": "dft", "energy_above_hull_meV_per_atom": 42, "magnetic_order": "antiferromagnetic"}, "notes_on_the_results": {"notes": ["Another cut of this face gives 1.77 J/m², as the mean of its two sides.", "Another cut of this face gives 1.73 J/m².", "The remaining notes are on the crystal's structure and ground state.", "Another structure of this formula, one from the Materials Project in space group P-3m1, lies 12 meV per atom below the crystal.", "DFT often gives a metal weak moments that the real one lacks, so this one's may not be real."]}, "run_times": {"this_property": ["The learned potential PET-OMat, first guess at the structure, which DFT may not use (34 atoms): 10 s on 4 vCPUs (AMD EPYC).", "The learned potential PET-OMat, screening and relaxations of candidate slabs, 5 runs: from 11 s (at most 96 atoms) to 3.5 min (at most 165 atoms, 5 faces) on 16 vCPUs, summing to 8.6 min.", "r²SCAN relaxation in a fixed cell, 5 runs (spin-polarised, cell with vacuum): from 67 s (34 atoms, 25 k-points, 5 steps) to 30 min (102 atoms, 10 k-points, 7 steps) on 16 vCPUs (Intel Xeon), summing to 82 min.", "r²SCAN single point, 7 runs (spin-polarised): from 1.9 min (34 atoms, 49 k-points, cell with vacuum) to 31 min (102 atoms, 21 k-points, cell with vacuum) on 16 vCPUs, summing to 79 min.", "r²SCAN single point (34 atoms, 350 k-points, spin-polarised): 12 s on one H100 GPU.", "r²SCAN single point (34 atoms, 294 k-points, spin-polarised): 5.4 min on 4 vCPUs (Intel Xeon 6975P-C).", "Together these used 46 vCPU-hours and 12 s of an H100.", "These runs were for 5 cuts of its faces together."]}}